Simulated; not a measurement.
{"defect": "a vacancy of O", "passivant": "F", "place": "0.9 Å into the amorphous HfO₂ from interface 1, amorphous HfO₂ under amorphous Al₂O₃", "stack": "amorphous HfO₂ on amorphous Al₂O₃", "series": ["the passivants of one O vacancy (at O66, a vacancy of O) in a stack of amorphous HfO₂ on amorphous Al₂O₃, by the passivant", "F at the O vacancy of amorphous HfO₂ in a stack of amorphous HfO₂ on amorphous Al₂O₃, by its depth at interface 1, amorphous HfO₂ under amorphous Al₂O₃"], "model": "The clean cell has 250 atoms and is 11.0 × 11.0 Å in the plane. It repeats 12 Å of amorphous HfO₂ and 11 Å of amorphous Al₂O₃, with no vacuum. The periodic stack has 12 Å of amorphous HfO₂ and 11 Å of amorphous Al₂O₃, with two abrupt interfaces and no hydrogen. Both glasses were melted and quenched together, with walls to keep their cations from mixing, on the learned potential NEP89, and then annealed on the learned potential PET-MAD, while a restraint kept the layers from polarising along the normal. This one was chosen from 8 that r²SCAN relaxed, by their energies, gaps, built-in fields and odd coordinations. r²SCAN aged it by keeping whichever of 210 local disturbances lowered it, and relaxed its atoms and its period at a fixed area. It is one model of many possible local structures.", "method": "Plane-wave PAW DFT in our DFT code, with waves that fade out about a cutoff of 510 eV and end at 561, the one k-point (¼, ¼, ¼) and 0.01 eV of Gaussian smearing. The meta-GGA r²SCAN and the screened hybrid HSE06 each relaxed all the atoms, at a fixed lattice. The learned potential PET-MAD, which knows no charge, relaxed 42 starts of the bare defect and 48 with the passivant, and proposed their forms. Rough neutral single points, and then the relaxed states' orbitals, suggested which charges could be stable with the Fermi level between about -0.3 and 5.6 eV on HSE06's scale below. No charge past ±4 was tried, nor past ±2 in a cell that differs from the clean one only by an O atom or an added H. r²SCAN relaxed the likeliest forms, and any that were built by rule, with the charge +2, +1, 0, −1 or −2 when bare and +1 or 0 with the passivant. In each charge that the bare defect or the passivated one held, it also relaxed any new form among the lowest two that another learned potential found from those forms and 32 or more distortions. For the bare and the passivated defect that search had two rounds, whose starts and forms are counted together, repeats included. The second had more and other distortions, and handed up to twice as many forms to r²SCAN. HSE06 relaxed the lowest of them, and further starts. Each charge's lowest state was then solved again with a free spin and a search for lower electronic states. A charge counts only if it stays at the defect, and its periodic images are removed by this study's own solution of Komsa and Pasquarello's model for layered dielectrics. The single points are only of the charges that HSE06 holds. So small a cell can't show a shallow level. A layer's band edges are calculated apart, in the same functional on a k-mesh, and lined up by the potential at its inner atoms. They are the bulk material's, and lack a thin layer's confinement, though a monolayer's are those of the lone sheet. A crystal's have r²SCAN's shift from spin–orbit coupling, which nothing else has, and a glass's lie in the tails of its bands. No energy has vibrations or temperature.", "known_errors": "Against 10 measured activation energies of H₂'s reaction with dangling bonds and of the H's loss, with zero-point terms, HSE06 was 0.35 eV off on average (16% of their size). That missed our marks, but beat predicting no change between like cases. The others' mean misses were: HISS 0.36 eV (17%), r²SCAN 0.39 eV (18%). At the Si and Ge of a channel, its barriers counted from H₂ in the gas were on average 0.33 eV too low (21%), and its energies to free an H atom 0.48 eV too high (18%). Some of the measured barriers count from H₂ dissolved in the oxide, which could move that first error by 0.1 eV (6%) either way. Those are all in Si, SiGe, SiC or SiO₂, and no other material's, passivant's or step's energy was checked. r²SCAN's anharmonic X–H stretches were on average 2.6% from 12 measured ones, some of them on free surfaces. That failed our check, as it did no better between like cases than predicting no change. Against 10 measured levels of dangling bonds at Si and SiC under SiO₂, HSE06 was 0.58 eV off on average (28% of the gap). That failed our check, as it did no better between like cases than predicting no change. On Si its +1/0 levels were on average 0.31 eV too low (28%), and its 0/−1 levels 0.13 eV too high (12%). On SiC those of a C adatom over a second-layer C, which may not be the measured centre, were 2.01 eV too high (62%). Against 46 measured levels of main-group defects in bulk crystals, placed in the middle of such stacks' channels, HSE06 gave a value for 43, and was 0.13 eV off on average (7% of the gap). That missed our marks, but beat predicting no change between like cases. Against 24 measured levels of transition metals placed likewise, HSE06 was 0.18 eV off on average (13% of the gap). That passed our check. Against 9 measured levels in insulators, which are less surely assigned, HSE06 gave a value for 7, and was 0.54 eV off on average (8% of the insulator's calculated gap), mostly too low. That missed our marks, but beat predicting no change between like cases. Against 36 measured valence offsets at insulators, HSE06 was 0.73 eV off on average (36% of their size), mostly too low. That missed our marks, but beat predicting no change between like cases. HSE06's isotropic hyperfine couplings were a median of 22% from 9 measured ones. That missed our marks, but beat predicting no change between like cases. This stack's HSE06 barrier for electrons from amorphous HfO₂ into amorphous Al₂O₃, as a mean over its interfaces, is 0.35 eV (126%) under the difference of their measured barriers on Si, and has the opposite sign, so which side's band edge is the higher is probably wrong here. A 4×4 k-mesh moved r²SCAN's formation energies of seven defects by up to 0.03 eV (about 1%) in a stack on Si that is 12 Å wide, and a Si vacancy's by 0.18 eV (about 5%) in one of 11 Å. The search for forms had one round unless the method says two, and it can miss a lower one, above all in a glass. After one round, a harder search put some charge over 0.1 eV lower in r²SCAN in 18 of 70 random defects, by 0.55 eV on average (19% of those formation energies) and up to 1.3. After two, a third round did so in 8 of 50 others, by 0.47 eV on average (23% of those formation energies) and up to 1.0. A state with fewer than two unpaired electrons had our DFT code's light search for lower electronic states, and its standard one lowered none of 180 such states. In 139 defects, VASP's r²SCAN levels on the same structures differed by 0.02 eV on average (0.8% of the first layer's HSE06 gap). In 73 cases drawn at random, a wider search from another seed found a passivated form over 0.1 eV lower in r²SCAN for 21, by up to 3.44 eV (74% of its binding energy). In 69 cases, VASP's r²SCAN binding energy on the same structures differed by 0.03 eV on average (0.5%).", "notes": ["The lone interstitial: In HSE06's charge −1 it brings the new bonds Hf3–O86, Hf6–O79, Hf6–F251, Hf7–O111, Hf8–F251, Hf9–O249, Hf26–O90, Hf28–F251, Hf37–O90, Hf40–F251 and O109–Al170. Charge +3, +2 and +1 is lower in part of the gap, with holes in a new bond between two of the stack's anions beside the F. At the valence edge only the ion is used, since such a glass can trap holes in that way by itself. In HSE06's charge −1 the stack has rebonded well beyond the defect, and an atom over 5 Å away has moved by over 1 Å. Its energy and levels include that rearrangement.", "Where a charge has rebonded, that goes into its binding and reaction energies too.", "In HSE06 the conduction band of amorphous Al₂O₃ reaches into the gap of amorphous HfO₂, to 5.28 eV, so a level or a Fermi level over that lies in that band.", "Bare: In HSE06's charge +2 every held start rebonded, so that the defect left the site at which it was made, or spread into the glass. A level to a charge that stayed includes that rearrangement, which needn't be undone when the carrier returns.", "Bare: In r²SCAN charge +1 lies 0.29 eV lower, by its relaxation alone, once the defect has moved to a site nearby, which isn't counted here.", "Bare: No vacancy was annealed. An ionic glass can close up around an ionised one, so charge +2 may reach lower forms, which would raise its levels. In two bulk cells of amorphous IGZO, anneals gained 0.5 to 0.9 eV, though much of that may have been the glass's own ageing.", "With the passivant: Other charges were tried only in r²SCAN, which gave none that HSE06 took up. This cell can't show a shallow level."], "conventions": "Edges, levels and orbitals count from each functional's own valence edge of amorphous HfO₂, where that layer comes nearest to the bare defect, though a lone interstitial inside that layer counts from the edge at its own place. A built-in field makes that edge vary with depth, which moves any energy that changes the charge. A binding energy is what it takes to remove the passivant, and a reaction energy is negative where passivation gives energy off. An energy at an edge or at mid-gap has the Fermi level there in amorphous HfO₂, and each defect in its lowest held charge. Atoms keep their numbers in the clean stack, added ones follow those, and z runs across the layers. Each near atom is at its periodic image nearest the defect, so a bond may cross the cell's edge. An IAO charge is an atom's charge in our DFT code's intrinsic atomic orbitals.", "band_edges_eV": {"HSE06": {"amorphous HfO₂": {"valence": 0.0, "conduction": 5.55}, "amorphous Al₂O₃": {"valence": -0.16, "conduction": 5.28}}, "HISS": {"amorphous HfO₂": {"valence": 0.0, "conduction": 6.36}, "amorphous Al₂O₃": {"valence": -0.23, "conduction": 6.28}}, "TASK": {"amorphous HfO₂": {"valence": 0.0, "conduction": 5.32}, "amorphous Al₂O₃": {"valence": -0.1, "conduction": 6.01}}, "r²SCAN": {"amorphous HfO₂": {"valence": 0.0, "conduction": 4.44}, "amorphous Al₂O₃": {"valence": -0.1, "conduction": 4.27}}}, "binding_energy_eV": {"against a free F atom": {"with both in charge +1": {"HSE06": 7.11, "HISS": 7.43, "r²SCAN": 7.4}, "at the valence edge": {"HSE06": 2.18, "HISS": 1.79, "r²SCAN": 3.31}, "at mid-gap": {"HSE06": 4.96, "HISS": 4.97, "r²SCAN": 5.53}, "at the conduction edge": {"HSE06": 4.71, "HISS": 4.88, "r²SCAN": 5.42}}}, "reaction_energy_at_mid-gap_eV": {"exchanging atoms with F₂ molecules": {"HSE06": -4.18, "HISS": -4.33, "r²SCAN": -4.67}, "from HF, giving off 1/2 H₂": {"r²SCAN": -1.86}}, "effect on the gap of amorphous HfO₂": {"bare, it has a deep level in the gap, with a charge that has rebonded; with the passivant, it has the charge +1 across the gap, as a fixed charge or an ionised donor": ["HSE06", "HISS", "r²SCAN"]}, "lowest_held_charges_as_the_Fermi_level_rises_through_that_gap": {"bare": {"HSE06": ["+2", "0"], "HISS": ["+2", "0"], "TASK": ["+2", "0"], "r²SCAN": ["+2", "0"]}, "passivated": {"HSE06": ["+1"], "HISS": ["+1"], "r²SCAN": ["+1"]}}, "charge_transition_levels_eV": {"bare": {"+2/+1, which are never the lowest together in HSE06": {"HSE06": 4.93, "HISS": 5.64, "TASK": 4.73, "r²SCAN": 4.09}, "+2/0": {"HSE06": 4.04, "HISS": 4.72, "TASK": 3.74, "r²SCAN": 3.28}, "+1/0, which are never the lowest together in HSE06": {"HSE06": 3.15, "HISS": 3.8, "TASK": 2.75, "r²SCAN": 2.46}}, "passivated": "No deep level was found."}, "agreement_of_the_functionals": {"spread_of_the_binding_energy_at_mid-gap": "0.57 eV, or 11% of HSE06's binding energy", "all_give_the_reaction_with_the_elements_one_sign": true, "all_give_one_effect_on_the_gap": true}, "bare_at_mid-gap_in_HSE06": [{"charge": "+2", "net_spin_moment_mu_B": 0, "atoms": [{"atom": "Al158", "bonds_angstrom": {"O232": 1.779, "O201": 1.851, "O245": 1.902, "O73": 2.013, "O243": 2.117}, "iao_charge": 1.34, "iao_charge_in_the_clean_stack": 1.29}, {"atom": "Hf29", "bonds_angstrom": {"O85": 1.985, "O238": 1.993, "O237": 2.028, "O106": 2.029, "O118": 2.111}, "iao_charge": 1.61, "iao_charge_in_the_clean_stack": 1.6}, {"atom": "Hf13", "bonds_angstrom": {"O83": 1.995, "O118": 2.026, "O88": 2.053, "O216": 2.095, "O74": 2.115, "O44": 2.25}, "iao_charge": 1.54, "iao_charge_in_the_clean_stack": 1.6}, {"atom": "Hf2", "bonds_angstrom": {"O48": 2.005, "O226": 2.012, "O247": 2.033, "O210": 2.062, "O221": 2.072}, "iao_charge": 1.62, "iao_charge_in_the_clean_stack": 1.58}, {"atom": "O50", "bonds_angstrom": {"Hf15": 2.048, "Hf17": 2.13, "Hf40": 2.218}, "bond_angles_degrees": [96.8, 120.1, 143.0], "iao_charge": -0.78, "iao_charge_in_the_clean_stack": -0.83}, {"atom": "Hf8", "bonds_angstrom": {"O213": 2.023, "O41": 2.046, "O77": 2.068, "O226": 2.114, "O103": 2.214, "O90": 2.236}, "iao_charge": 1.6, "iao_charge_in_the_clean_stack": 1.58}, {"atom": "O82", "bonds_angstrom": {"Al131": 1.705, "Hf22": 2.006}, "bond_angles_degrees": [120.6], "iao_charge": -0.87, "iao_charge_in_the_clean_stack": -0.86}, {"atom": "Hf27", "bonds_angstrom": {"O53": 2.023, "O215": 2.036, "O103": 2.037, "O110": 2.13, "O117": 2.184, "O93": 2.334}, "iao_charge": 1.57, "iao_charge_in_the_clean_stack": 1.6}], "distances_across_the_defect_angstrom": {"Hf29–Hf13": 3.56, "Al158–Hf29": 4.48, "Al158–Hf13": 4.96}, "new_bonds_angstrom": {"Hf8–O90": 2.24, "Hf22–O83": 2.25, "O73–Al158": 2.01, "O115–Al126": 2.14, "Al124–O245": 1.92, "Al133–O232": 1.87, "Al158–O243": 2.12}, "broken_bonds_angstrom": {"Hf2–O50": 2.86, "Hf8–O82": 3.04, "Hf27–O44": 4.39, "Hf27–O192": 2.91, "Hf39–O83": 3.23, "O110–Al156": 3.43, "Al124–O232": 2.9, "Al130–O243": 3.1, "Al148–O208": 3.67, "Al159–O245": 2.86}, "largest_move_of_a_host_atom_angstrom": {"within 5 Å": 1.58, "beyond": 0.67}, "localised_orbitals": [{"eV": 5.34, "spin": "both", "filling": 0.0, "share_on_the_near_atoms": 0.4, "largest_shares": {"Hf29": 0.18, "O106": 0.04, "O44": 0.04, "O85": 0.03}}], "included_correction_for_periodic_images_eV": 0.16}], "passivated_in_HSE06": [{"charge": "+1", "net_spin_moment_mu_B": 0, "atoms": [{"atom": "F251", "bonds_angstrom": {"Al158": 1.795, "Hf29": 2.136, "Hf13": 2.702}, "bond_angles_degrees": [95.5, 109.9, 138.1], "iao_charge": -0.49}, {"atom": "Hf2", "bonds_angstrom": {"O48": 2.001, "O226": 2.015, "O247": 2.018, "O210": 2.079, "O221": 2.097}, "iao_charge": 1.61, "iao_charge_in_the_clean_stack": 1.58}, {"atom": "O50", "bonds_angstrom": {"Hf15": 2.052, "Hf17": 2.103, "Hf40": 2.276}, "bond_angles_degrees": [93.5, 125.0, 139.7], "iao_charge": -0.8, "iao_charge_in_the_clean_stack": -0.83}, {"atom": "Hf8", "bonds_angstrom": {"O213": 2.019, "O77": 2.061, "O41": 2.07, "O103": 2.1, "O226": 2.164, "O90": 2.256}, "iao_charge": 1.58, "iao_charge_in_the_clean_stack": 1.58}, {"atom": "O82", "bonds_angstrom": {"Al131": 1.705, "Hf22": 2.023}, "bond_angles_degrees": [115.3], "iao_charge": -0.88, "iao_charge_in_the_clean_stack": -0.86}, {"atom": "Hf17", "bonds_angstrom": {"O210": 2.076, "O50": 2.103, "O85": 2.108, "O197": 2.112, "O201": 2.12, "O93": 2.264}, "iao_charge": 1.66, "iao_charge_in_the_clean_stack": 1.66}, {"atom": "O81", "bonds_angstrom": {"Al172": 1.821, "Al148": 1.869, "Al127": 1.876}, "bond_angles_degrees": [99.6, 114.4, 123.3], "iao_charge": -0.91, "iao_charge_in_the_clean_stack": -0.88}, {"atom": "Hf27", "bonds_angstrom": {"O53": 2.023, "O215": 2.024, "O103": 2.059, "O110": 2.15, "O117": 2.184, "O93": 2.339}, "iao_charge": 1.59, "iao_charge_in_the_clean_stack": 1.6}], "new_bonds_angstrom": {"Hf8–O90": 2.26, "Hf13–F251": 2.7, "Hf22–O83": 2.7, "Hf29–F251": 2.14, "Al158–F251": 1.8}, "broken_bonds_angstrom": {"Hf2–O50": 3.07, "Hf8–O82": 2.93, "Hf17–O81": 2.93, "Hf27–O44": 3.22, "Hf27–O192": 2.85, "Hf39–O83": 3.16}, "largest_move_of_a_host_atom_angstrom": {"within 5 Å": 0.65, "beyond": 0.54}, "included_correction_for_periodic_images_eV": 0.05, "near_atoms_angstrom": {"F251": [0.0, 0.0, 0.0], "Al158": [0.33, 0.01, 1.77], "Hf29": [-1.11, 1.14, -1.42], "O44": [1.19, -2.23, -0.54], "O201": [1.75, 1.08, 1.63], "O238": [-2.05, 1.63, 0.29], "O118": [-1.99, -0.77, -1.65], "Hf13": [-1.03, -2.39, -0.72], "O245": [0.99, -1.59, 1.99], "O232": [-1.34, 0.15, 2.44], "O85": [0.44, 2.46, -1.28], "O88": [-2.08, -1.78, 0.92], "O50": [2.43, 0.87, -1.39], "Hf15": [2.79, -1.1, -0.92], "Hf17": [2.1, 2.4, 0.01], "Al156": [1.32, -3.12, 0.99], "O237": [-0.9, 0.65, -3.39], "O197": [0.75, 3.67, 1.02], "O221": [3.81, -0.3, 0.75], "Al131": [-3.83, -1.57, 0.97], "O247": [-4.17, 0.18, 0.89], "Hf40": [3.04, 0.61, -3.57], "O210": [4.17, 2.43, -0.15], "O103": [3.76, -2.79, -1.57], "O93": [2.64, 4.01, -1.49], "O226": [4.64, -0.34, -1.92], "O110": [1.94, -4.79, 0.25], "O48": [-4.59, 2.13, -1.17], "Al127": [1.08, 4.38, 2.77], "O82": [-4.8, -2.23, -0.27], "Hf2": [5.3, 0.69, -0.32], "O81": [2.82, 4.35, 2.08], "O215": [2.15, -3.98, -3.35], "O213": [-4.16, -1.32, -3.75], "Hf27": [2.97, -4.68, -1.63], "Al148": [3.44, -5.0, 1.46], "Hf22": [-4.66, -4.24, -0.5], "Hf8": [5.16, -2.14, -3.0], "O90": [4.41, -0.72, -4.58], "O117": [4.44, -4.73, -0.02], "O41": [-4.67, -3.77, -2.48], "Al172": [4.27, 3.82, 3.05], "O77": [4.73, -3.6, -4.4], "O53": [4.47, 5.38, -2.6]}}], "higher_forms_with_the_passivant": {"charge +1": {"HSE06": [{"eV_higher": 0.07, "net_spin_moment_mu_B": 0, "new_bonds_angstrom": {"Hf13–F251": 2.58, "Hf29–F251": 2.14, "Al158–F251": 1.8}, "broken_bonds_angstrom": {"Hf27–O44": 3.14}}], "r²SCAN": [{"eV_higher": 0.06, "net_spin_moment_mu_B": 0, "new_bonds_angstrom": {"Hf13–F251": 2.57, "Hf29–F251": 2.14, "Al158–F251": 1.81}, "broken_bonds_angstrom": {"Hf27–O44": 3.13}}]}}, "charges_tried_and_not_held_with_the_passivant": {"r²SCAN": {"0": "an electron lay in the stack's own empty states, wholly or in part"}}, "binding_energy_in_a_second_code_eV": {"about": "r²SCAN single points on the same structures, against a free F atom, with both cells in charge +1 and no correction for their images.", "VASP 6.6.1": 7.42, "our DFT code": 7.38}, "run_times": ["r²SCAN relaxation in our DFT code, 18 runs (249 to 250 atoms): 68 to 3,336 s each on 16 vCPUs (AMD EPYC, AMD EPYC 9755, Intel Xeon, Intel Xeon 6975P-C).", "search of the defect's forms with the learned potential PET-MAD, 6 runs (249 to 251 atoms): 184 to 458 s each on 16 vCPUs (AMD EPYC, Intel Xeon).", "r²SCAN single point with a search for lower states in our DFT code, 4 runs (249 to 250 atoms): 232 to 643 s each on 16 vCPUs (AMD EPYC, Intel Xeon).", "r²SCAN rough single points on the proposed forms in our DFT code, 12 runs (249 to 251 atoms): 46 to 435 s each on 16 vCPUs (AMD EPYC, AMD EPYC 9755, Intel Xeon, Intel Xeon 6975P-C, Intel Xeon Platinum 8259CL).", "relaxations with a learned potential, and not DFT, 16 runs (249 to 251 atoms): 7 to 21 s each on one shared H100.", "HSE06 relaxation in our DFT code, 4 runs (249 to 250 atoms): 481 to 655 s each on 16 vCPUs (AMD EPYC, Intel Xeon).", "HSE06 single point with a search for lower states in our DFT code (250 atoms): 50 s on one H200.", "HSE06 relaxation in our DFT code, 3 runs (249 atoms): 556 to 2,955 s each on 32 vCPUs (AMD EPYC, AMD EPYC 9755).", "HSE06 single point with a search for lower states in our DFT code, 3 runs (249 atoms): 738 to 3,450 s each on 32 vCPUs (AMD EPYC, Intel Xeon).", "HISS single point with a search for lower states in our DFT code, 4 runs (249 to 250 atoms): 59 to 89 s each on one H100.", "HISS single point with a search for lower states in our DFT code (250 atoms): 88 s on one H200.", "TASK single point with a search for lower states in our DFT code, 3 runs (249 atoms): 15 to 28 s each on one H100.", "TASK single point with a search for lower states in our DFT code (250 atoms): 205 s on 16 vCPUs (AMD EPYC).", "r²SCAN relaxation in our DFT code, 42 runs (250 to 251 atoms): 12 to 58 s each on one H100.", "r²SCAN single point with a search for lower states in our DFT code, 5 runs (250 to 251 atoms): 15 to 19 s each on one H100.", "HSE06 relaxation in our DFT code, 9 runs (250 to 251 atoms): 18 to 58 s each on one H100.", "HSE06 single point with a search for lower states in our DFT code, 6 runs (250 to 251 atoms): 48 to 55 s each on one H100."]}